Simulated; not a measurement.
{"formula": "Ag2TiI6O18", "space_group": "R-3", "property": "lattice thermal conductivity", "of": {"temperature_K": 300}, "method": {"name": "the phonons' Boltzmann equation with three-phonon, four-phonon and isotope scattering, and wave-like tunnelling between branches, on forces from r²SCAN", "program": "The DFT code, phono3py 4.13 and FourPhonon 1.3, with our own scripts for the force constants", "known_error": "In our test of r²SCAN near 300 K on 7 crystals with such strongly damped phonons, it was typically a factor of 1.4 from the measured value, and mostly too low."}, "notes": ["The conductivity is a mean over directions, for the perfect lattice as it is at 0 K, whether or not that survives to this temperature.", "The force constants were fitted to the forces in 52 randomly displaced supercells, with Born charges found by perturbation theory with r²SCAN.", "The strongest bonds set the cubic forces' share, which says little of a loosely held atom.", "The carriers' medians are weighted by the heat that each mode carries, and that of the free path needn't be the product of the other two. These medians follow whichever modes still carry the heat, so more scattering can raise them.", "Branches are counted from the lowest at each wavevector.", "The phonons' mesh has 225 wavevectors, and a listed mode's share of the heat is that of all its equivalent wavevectors together. The modes nearest Γ also stand for the longer waves that the mesh misses, so their shares, and those of the lowest frequencies, depend on the mesh.", "Tunnelling between branches is in the conductivity, and is left out of the shares of the heat and of the medians.", "Wavevectors q are in the reciprocal axes of the conventional cell.", "The values leave out spin–orbit coupling.", "The remaining notes are on the crystal's structure and ground state.", "r²SCAN puts Cu's and Ag's filled d levels too high, so such a compound's gap is typically 0.8 to 1.5 eV too narrow, and can close.", "With spin–orbit coupling a gap in r²SCAN is usually too narrow, so it needn't be nearer the real one than the gap without."], "caution": "Some of these results are doubtful; see the notes after them.", "values": {"conductivity_W_per_m_K": 1.1, "conductivity_by_axis_W_per_m_K": {"a": 1.2, "b": 1.2, "c": 0.86}, "isotopically_pure_conductivity_W_per_m_K": 1.1, "conductivity_in_100_nm_grains_W_per_m_K": 1.0, "conductivity_by_axis_within_one_100_nm_grain_W_per_m_K": {"a": 1.1, "b": 1.1, "c": 0.81}, "frequency_below_which_heat_is_carried_in_100_nm_grains_cm-1": {"50%": 46, "90%": 342}, "percent_of_heat_by_the_lowest_three_branches_in_100_nm_grains": 46, "lattice_thermal_diffusivity_mm2_per_s": 0.49, "isochoric_heat_capacity_MJ_per_m3_K": 2.25, "heat_carriers": {"median_free_path_nm": 3.5, "median_speed_km_per_s": 1.8, "median_lifetime_ps": 2.5, "percent_of_heat_capacity_that_carries_half_the_heat": 0.96}, "frequency_below_which_heat_is_carried_cm-1": {"50%": 32, "90%": 326}, "percent_of_heat_by_frequency_cm-1": {"0 to 50": 57, "50 to 100": 11, "100 to 150": 8, "150 to 200": 6, "200 to 250": 3, "250 to 300": 3, "300 to 350": 3, "350 to 400": 3, "400 to 450": 1, "over 450": 4}, "percent_of_heat_by_branch": {"1": 18, "2": 23, "3": 12, "4": 2, "5": 2, "6": 1, "7 to 81": 42}, "modes_that_carry_the_most_heat": [{"branch": 2, "at": "q = (1/5, 0, 0)", "equivalent_wavevectors": 6, "frequency_cm-1": 16, "speed_km_per_s": 2.8, "lifetime_ps": 17, "percent_of_heat": 10.4}, {"branch": 3, "at": "q = (1/5, 0, 0)", "equivalent_wavevectors": 6, "frequency_cm-1": 25, "speed_km_per_s": 3.5, "lifetime_ps": 10, "percent_of_heat": 9.3}, {"branch": 1, "at": "q = (1/5, 0, 0)", "equivalent_wavevectors": 6, "frequency_cm-1": 9, "speed_km_per_s": 2.4, "lifetime_ps": 13, "percent_of_heat": 5.8}, {"branch": 2, "at": "q = (0, 1/5, 1/3)", "equivalent_wavevectors": 6, "frequency_cm-1": 27, "speed_km_per_s": 2.3, "lifetime_ps": 7.1, "percent_of_heat": 3.4}, {"branch": 1, "at": "q = (0, 1/5, 1/3)", "equivalent_wavevectors": 6, "frequency_cm-1": 20, "speed_km_per_s": 2.0, "lifetime_ps": 6.0, "percent_of_heat": 2.1}, {"branch": 2, "at": "q = (1/5, 1/5, 0)", "equivalent_wavevectors": 6, "frequency_cm-1": 27, "speed_km_per_s": 2.2, "lifetime_ps": 6.7, "percent_of_heat": 2.0}, {"branch": 1, "at": "q = (1/5, 0, 1/3)", "equivalent_wavevectors": 6, "frequency_cm-1": 14, "speed_km_per_s": 1.8, "lifetime_ps": 6.2, "percent_of_heat": 1.7}, {"branch": 1, "at": "q = (1/5, 1/5, 0)", "equivalent_wavevectors": 6, "frequency_cm-1": 15, "speed_km_per_s": 2.0, "lifetime_ps": 6.0, "percent_of_heat": 1.6}], "heat_capacity_weighted_anharmonic_linewidth_percent_of_frequency": 5.9, "cubic_forces_at_classical_thermal_displacements_percent_of_harmonic": 16, "four_phonon_percent_of_heat_carrying_phonons_scattering": 14, "tunnelling_percent_of_conductivity": 49}, "structure": {"cell": {"a": 10.895, "c": 11.394}, "sites": [["Ag", "6c", 0, 0, 0.3159], ["Ti", "3a", 0, 0, 0], ["I", "18f", 0.005, 0.397, 0.7735], ["O", "18f", 0.0721, 0.5767, 0.3585], ["O", "18f", 0.0773, 0.5518, 0.112], ["O", "18f", 0.0818, 0.1675, 0.101]], "relaxed_in": "r²SCAN", "starting_structure": "a measured one from the Crystallography Open Database"}, "ground_state": {"method": "r²SCAN", "program": "dft", "energy_above_hull_meV_per_atom": 1, "magnetic_order": "none"}, "notes_on_the_results": {"notes": ["The conductivity would be 11% higher without four-phonon scattering, and unchanged in the relaxation-time approximation.", "Our own correction for the longest sound waves, which phono3py's mesh samples poorly, gives 7% of the conductivity.", "The grains' walls are taken to scatter every phonon. The conductivity in grains includes 0.54 W/(m K) of tunnelling, which was calculated again with the walls' scattering added to the modes' widths. The values by axis within one grain include tunnelling.", "Tunnelling isn't calculated again for the mean values without four-phonon scattering and with one isotope of each element, but is held at 0.54 W/(m K).", "By the fitted force constants, the lowest optical mode at Γ is 37 cm⁻¹, moving the atoms mostly along c, with 98% of its kinetic energy on Ag; and the lowest mode of the waves that double the cell, at q = (1/2, 0, 1/2), is 23 cm⁻¹, moving the atoms mostly perpendicular to c, with 49% of its kinetic energy on I, 25% on Ag and 20% on O. Under 40 cm⁻¹ the fit can be off by tens of cm⁻¹, and can hide a weak instability. A mode can be low because its atoms are heavy, so these shares needn't show which atom is held most loosely.", "At 300 K its phonons are strongly damped. Heat then also shifts their frequencies, which is left out, and can change the value by a third or more.", "A separate calculation of its harmonic spectrum, by frozen waves, found no imaginary mode at its own wavevectors."]}, "run_times": {"this_property": ["Drawing of randomly displaced supercells: 2 s on 4 vCPUs (Intel Xeon).", "r²SCAN single point, 56 runs: from 7 s (81 atoms, 4 k-points) to 50 s (135 atoms, 2×2×2 k-mesh) on 16 vCPUs, summing to 21 min.", "r²SCAN DFPT permittivity and Born charges with their ground state (27 atoms, 54 k-points, further k-points of its own for the field's response): 42 s on 16 vCPUs (AMD EPYC).", "phono3py and FourPhonon, phonon Boltzmann transport with three-phonon scattering and randomly sampled four-phonon processes, after a fit of force constants to given forces (27 atoms, 225 three-phonon q-points): 5.5 min on 16 vCPUs (AMD EPYC).", "Together these used 7.3 vCPU-hours."]}}